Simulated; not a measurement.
{"formula": "Zn5In2Te8", "space_group": "I-4m2", "property": "band gap", "method": {"name": "HSE06, without phonons or spin–orbit coupling, but for the values that name the coupling", "program": "dft", "known_error": "In our tests on 150 semiconductors to which it gave 1 to 4 eV, HSE06 missed the measured gap by 0.3 eV on average, and was up to about 1 eV too narrow in ionic ones."}, "notes": ["The change that spin–orbit coupling makes to the gap is from HSE06 made self-consistent with it.", "In our tests on 16 gaps under 4 eV, HSE06 with the coupling was 0.2 eV narrower than measured on average, and it can be 1 eV narrower in an ionic crystal."], "structure": {"cell": {"a": 8.651, "c": 12.271}, "sites": [["Zn", "2a", 0, 0, 0], ["Zn", "8h", 0.2364, 0.7364, 0.25], ["In", "4f", 0, 0.5, 0.0122], ["Te", "8i", 0.2212, 0, 0.6216], ["Te", "8i", 0.243, 0, 0.1309]], "relaxed_in": "r²SCAN+rVV10", "starting_structure": "a calculated one, made by putting other elements into a structure from the Materials Project or the Crystallography Open Database and relaxing it with the learned potential PET-OMat"}, "values": {"band_gap_eV": 1.48, "gap_type": "direct", "valence_top_at": "Γ", "conduction_bottom_at": "Γ", "least_direct_gap_eV": 1.48, "band_gap_with_spin_orbit_eV": 1.22, "least_direct_gap_with_spin_orbit_eV": 1.22}, "ground_state": {"method": "r²SCAN+rVV10", "program": "dft", "energy_above_hull_meV_per_atom": 10, "band_gap_eV": 1.11, "band_gap_with_spin_orbit_eV": 0.89, "magnetic_order": "none"}, "run_times": {"this_property": ["HSE06 single point with band energies (15 atoms, 75 k-points, bands at 1 k-point): 47 s on 32 vCPUs (AMD EPYC).", "HSE06 single point (15 atoms, 2×2×2 k-mesh): 8 s on 16 vCPUs (AMD EPYC).", "HSE06+SOC single point (15 atoms, 2×2×2 k-mesh): 43 s on 16 vCPUs (AMD EPYC).", "Together these used 39 vCPU-minutes."]}}